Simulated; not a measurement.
{"formula": "Ca2AgSbS4", "space_group": "Fmm2", "property": "spin–orbit splittings at the band edges", "method": {"name": "r²SCAN with spin–orbit coupling", "program": "dft", "known_error": "In our tests on 11 semiconductors with no atom heavier than tellurium, r²SCAN's split-off energies were typically 5% under the measured ones (in Carrier and Wei, arXiv:cond-mat/0403409), while its gaps are usually too narrow, and its spin splittings have had only one test against measurement (Sakano et al., arXiv:1205.3005)."}, "notes": ["The bands, and so the gap, were made self-consistent with spin–orbit coupling, with no atom moved.", "The ground state's gap with the coupling is from another run, whose band edges were sought in another way.", "Coordinates of k are in the reciprocal axes of the conventional cell.", "The remaining notes are on the crystal's structure and ground state.", "r²SCAN puts Cu's and Ag's filled d levels too high, so such a compound's gap is typically 0.6 to 1.1 eV too narrow, and can close."], "structure": {"cell": {"a": 7.994, "b": 11.362, "c": 8.059}, "sites": [["Ag", "4a", 0, 0, 0], ["Ca", "8b", 0.25, 0.25, 0.2162], ["Sb", "4a", 0, 0, 0.4883], ["S", "8c", 0, 0.2444, 0.4684], ["S", "8d", 0.2283, 0, 0.6943]], "relaxed_in": "r²SCAN", "starting_structure": "a calculated one from the Alexandria database"}, "values": {"r²SCAN_gap_without_the_coupling_eV": 1.16, "r²SCAN_gap_with_the_coupling_eV": 1.02, "valence_top_at": "near k = (0.02, 0, 1)", "conduction_bottom_at": "near k = (0.06, 0, 1)", "valence_spin_splitting_meV": 16, "valence_spin_splitting_coefficient_α_eV_Å": 0.51, "conduction_spin_splitting_meV": 200, "conduction_spin_splitting_coefficient_α_eV_Å": 2.3}, "ground_state": {"method": "r²SCAN", "program": "dft", "energy_above_hull_meV_per_atom": 13, "magnetic_order": "none"}, "notes_on_the_results": {"notes": ["Without the coupling, neither edge is a threefold level that lies clear of the other bands, so no split-off energy is given.", "Spins at the valence edge: the band's two branches lie 16 meV apart. The edge lies 0.016 Å⁻¹ from the zone-boundary point k = (0, 0, 1), where time reversal makes them meet, and 4.7 meV higher than the band there. Near that point they part by 2αk, with a linear coefficient α of 0.51 eV Å across [0 0 1] and next to nothing along it. The spins circle round the point at right angles to k, in Rashba's pattern. Their component along any one axis makes up at most 52% of their squared length, with each direction of k weighted by its splitting squared. Rashba's pattern makes up 100% of the spins' squared length, with the same weights.", "Spins at the conduction edge: the band's two branches lie 205 meV apart. The edge lies 0.049 Å⁻¹ from the zone-boundary point k = (0, 0, 1), where time reversal makes them meet, and 59 meV lower than the band there. Near that point they part by 2αk, with a linear coefficient α of 2.26 eV Å along [1 0 0] and next to nothing across it. The spins keep mostly to one axis, along [0 1 0]. Their component along it makes up 100% of their squared length, with each direction of k weighted by its splitting squared. Rashba's pattern makes up 51% of the spins' squared length, with the same weights."]}, "run_times": {"this_property": ["r²SCAN+SOC single point with band energies (8 atoms, 4×4×4 k-mesh, with a search for the band edges over many further k-points): 30 s on 16 vCPUs (AMD EPYC)."]}}